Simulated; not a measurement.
{"material": "Sn on InGaP₂(001)", "family": "semiconductors under one contact", "design": {"semiconductor": "InGaP2", "face": "(001)", "contact": "Sn"}, "name": "Sn on InGaP₂(001)", "semiconductor": "InGaP2", "semiconductor_face": "(001)", "contact": "Sn", "contact_structure": "white tin", "contact_space_group": "I4_1/amd", "spin": "none, so any magnetic order is left out", "terminating_element": null, "segregated_element": null, "method": "Periodic cells of alternating semiconductor and contact, each with two interfaces and its own orientation of the contact, which takes the strain. The learned potential PET-MAD chose each cell's endings and arrangement. Our DFT code then relaxed all but the semiconductor's middle in r²SCAN (PAW, 480 eV). A barrier joins r²SCAN's Fermi level to the bulk's HSE06 band edges through the electrostatic potential in that middle, with spin–orbit coupling in the valence edge. It and the interface energy are means of the cell's two interfaces. The interface energy is against the bulk semiconductor and the strained contact, whose strain energy is the learned potential's, at the chemical potentials given, which are in the middle of any range that is left free, and against the pure element for any added atoms. That with no reservoir has each cell at the potentials that favour it least, of those that the two crystals allow with the difference between the two mixed elements held as given. A relaxation has settled once its forces are under 0.12 eV/Å and the next step promises under 0.03 eV, or once they are under 0.35 eV/Å and two steps have gained under 0.03 eV.", "check_against_measurements": {"summary": "The calculated electron barriers were compared with 84 published values, for cleanly laid metals and a few silicides on 16 semiconductors, and their difference between two semiconductors under one contact was 0.42 eV off (root mean square), or 0.38 eV without two partly finished cases. Diamond, SiC, GaN and ZnO were then set aside, as their barriers had been 0.6 to 1.2 eV off in separate checks of changing the contact, and on the other eleven it was 0.30 eV off, against 0.58 eV for predicting none, with barriers that were 0.16 eV too low on average, and nearly 0.4 eV on ZnS, ZnTe and CdTe. The difference between two contacts on one III–V crystal was worse than predicting none, and so was that between two nitrides or other such compounds on Si or Ge. On Ge, counting a later comparison, six of the seven contacts that were calculated under 0.35 eV measure 0.49 to 0.60. The ordered alloys, InAs, GaSb, AlSb, AlP, BP, BAs, BeTe, CdSe, the polar faces of CdS, compound contacts on any of these but Si and Ge, hole barriers, interface energies and the effect of changing the face are unchecked.", "properties": {"electron barrier": {"bar": "missed, with an error in a change of 0.42 eV, against a bar of 0.40 and 1.50 for predicting no change, once two partly finished cases are counted", "least_change_taken_as_resolved": "0.45 eV"}}, "failed": {"a barrier's change between two contacts on one III–V crystal": "an error in a change of 0.22 eV, against a bar of 0.40 and 0.17 for predicting no change", "a barrier's change between two nitrides or other such compounds on Si or Ge": "an error in a change of 0.36 eV, against a bar of 0.40 and 0.26 for predicting no change"}}, "notes": ["every interface is clean and at 0 K; the search lets the outer 3 to 4 Å of each crystal mix, which for a reactive metal can take up most or all of the contact, as that may be only 11 Å thick", "the search is short and can miss the lowest arrangement, and the barriers have no image lowering or band bending", "the k-mesh is shifted to leave out the zone's centre, so states at a band's very edge aren't sampled; a negative barrier means that the Fermi level lies in the band, and its size is rough", "VASP supplied the band edges' small steps from the k-mesh to the true extrema, and the spin–orbit shift", "the two mixed elements' chemical potentials differ as the energies of formation of InP and GaP do, or as nearly as the contact allows", "InGaP₂ is an ordered crystal, which stands for the alloy with equal parts"], "caution": "Some of these results are doubtful; see the notes after them.", "electron_barrier_eV": 0.67, "hole_barrier_eV": 1.06, "hse06_band_gap_eV": 1.73, "interface_energy_J_per_m2": 0.39, "interface_energy_with_no_reservoir_J_per_m2": 0.54, "values_are": "means over the cells", "cells_without_a_result": 0, "barrier_standard_error_eV": 0.1, "barrier_standard_error_is": "from the 0.14 eV by which such a contact's cells usually scatter", "chemical_potentials_against_the_elements_eV": {"In": -0.35, "Ga": -0.64, "P": -0.35, "Sn": 0.0}, "cells": [{"contact_face": "(100)", "contact_strains_percent": [4.1, -1.5], "area_angstrom2": 96.1, "formula": "Ga24In24P54Sn46", "electron_barrier_eV": 0.58, "hole_barrier_eV": 1.15, "interface_energy_J_per_m2": 0.35, "rough_electron_barriers_at_the_semiconductors_upper_and_lower_faces_from_the_field_in_its_middle_eV": [0.42, 0.74], "k_mesh": [4, 4, 1], "largest_force_eV_per_angstrom": 0.068, "relaxation_settled": true, "thickest_mixed_layer_angstrom": 0.0, "contact_atoms": 46, "contact_atoms_over_3.6_angstrom_from_the_semiconductors": 34, "structure_from_the_learned_potential": {"lattice_angstrom": [[4.002, 8.004, 0.0], [-8.004, 8.004, 0.0], [-0.25, 0.946, 39.395]], "species": ["Sn", "Sn", "Sn", "Sn", "Sn", "Sn", "Sn", "Sn", "Sn", "Sn", "Sn", "Sn", "Sn", "Sn", "Sn", "Sn", "Sn", "Sn", "P", "P", "P", "P", "P", "P", "In", "In", "In", "In", "In", "In", "P", "P", "P", "P", "P", "P", "Ga", "Ga", "Ga", "Ga", "Ga", "Ga", "P", "P", "P", "P", "P", "P", "In", "In", "In", "In", "In", "In", "P", "P", "P", "P", "P", "P", "Ga", "Ga", "Ga", "Ga", "Ga", "Ga", "P", "P", "P", "P", "P", "P", "In", "In", "In", "In", "In", "In", "P", "P", "P", "P", "P", "P", "Ga", "Ga", "Ga", "Ga", "Ga", "Ga", "P", "P", "P", "P", "P", "P", "In", "In", "In", "In", "In", "In", "P", "P", "P", "P", "P", "P", "Ga", "Ga", "Ga", "Ga", "Ga", "Ga", "P", "P", "P", "P", "P", "P", "Sn", "Sn", "Sn", "Sn", "Sn", "Sn", "Sn", "Sn", "Sn", "Sn", "Sn", "Sn", "Sn", "Sn", "Sn", "Sn", "Sn", "Sn", "Sn", "Sn", "Sn", "Sn", "Sn", "Sn", "Sn", "Sn", "Sn", "Sn"], "cartesian_positions_angstrom": [[-4.747, 3.97, -17.927], [2.386, 7.911, -16.74], [-3.745, 7.069, -17.202], [-1.946, 5.04, -15.967], [-5.476, 12.998, -16.371], [-0.382, 7.212, -17.1], [-6.228, 8.845, -16.59], [-2.444, 13.759, -16.07], [-1.816, 9.717, -16.416], [-4.177, 9.968, -14.777], [-0.412, 1.758, -14.746], [0.55, 9.77, -14.694], [-3.989, 7.548, -13.068], [-0.0, 4.484, -13.179], [0.064, 7.51, -12.933], [-4.015, 12.45, -13.059], [-4.017, 15.507, -12.942], [-3.987, 4.47, -13.211], [-1.997, 7.994, -11.453], [-5.976, 7.958, -11.43], [1.971, 4.066, -11.456], [-1.973, 12.078, -11.495], [-2.003, 4.111, -11.521], [2.027, 7.941, -11.322], [-6.004, 10.033, -9.94], [-1.999, 10.057, -9.947], [-1.992, 2.082, -9.958], [-2.002, 6.017, -9.848], [-5.997, 5.991, -9.824], [1.999, 5.961, -9.768], [-3.999, 10.01, -8.375], [-0.002, 2.017, -8.369], [0.008, 10.025, -8.384], [-3.996, 6.003, -8.301], [-3.985, 13.996, -8.276], [-0.021, 6.002, -8.284], [-3.995, 3.996, -7.02], [-3.998, 8.019, -7.025], [-3.99, 11.99, -7.005], [0.001, 0.02, -7.023], [-0.001, 3.995, -7.008], [0.003, 8.032, -7.027], [-1.989, 11.996, -5.716], [-5.998, 8.012, -5.726], [-5.998, 11.998, -5.717], [2.002, 8.008, -5.725], [-1.999, 3.994, -5.715], [-1.997, 8.012, -5.726], [-2.001, 10.005, -4.164], [-6.003, 6.003, -4.164], [-6.003, 10.005, -4.164], [2.001, 6.003, -4.164], [-2.001, 2.001, -4.164], [-2.001, 6.003, -4.164], [0.0, 10.005, -2.616], [-4.002, 6.003, -2.616], [-4.002, 10.005, -2.616], [-4.002, 14.007, -2.616], [0.0, 2.001, -2.616], [0.0, 6.003, -2.616], [-4.002, 4.002, -1.308], [-4.002, 8.004, -1.308], [-4.002, 12.006, -1.308], [0.0, 0.0, -1.308], [0.0, 4.002, -1.308], [0.0, 8.004, -1.308], [-2.001, 12.006, 0.0], [-6.003, 8.004, 0.0], [-6.003, 12.006, 0.0], [2.001, 8.004, 0.0], [-2.001, 4.002, 0.0], [-2.001, 8.004, 0.0], [-2.001, 10.005, 1.549], [-6.003, 6.003, 1.549], [-6.003, 10.005, 1.549], [2.001, 6.003, 1.549], [-2.001, 2.001, 1.549], [-2.001, 6.003, 1.549], [0.0, 10.005, 3.098], [-4.002, 6.003, 3.098], [-4.002, 10.005, 3.098], [-4.002, 14.007, 3.098], [0.0, 2.001, 3.098], [0.0, 6.003, 3.098], [-4.002, 4.002, 4.406], [-4.002, 8.004, 4.406], [-4.002, 12.006, 4.406], [0.0, 0.0, 4.406], [0.0, 4.002, 4.406], [0.0, 8.004, 4.406], [-1.999, 12.0, 5.724], [-6.001, 8.005, 5.717], [-6.006, 12.008, 5.726], [2.002, 8.0, 5.712], [-1.996, 3.988, 5.725], [-1.999, 7.989, 5.721], [-6.0, 6.007, 7.25], [-2.011, 9.992, 7.25], [-2.014, 5.99, 7.259], [-1.991, 1.984, 7.261], [-6.013, 10.005, 7.257], [1.982, 6.016, 7.26], [-4.012, 14.062, 8.804], [0.0, 9.929, 8.806], [-4.01, 5.976, 8.819], [-4.014, 10.036, 8.807], [-0.0, 1.991, 8.85], [-0.02, 5.988, 8.844], [-4.01, 12.074, 10.068], [-4.021, 8.012, 10.065], [-0.006, 11.925, 10.065], [-0.014, 3.988, 10.131], [0.02, 0.011, 10.165], [-0.02, 7.967, 10.163], [-2.008, 12.014, 11.362], [-5.992, 11.989, 11.427], [-5.954, 7.993, 11.48], [-2.033, 3.946, 11.431], [-2.072, 8.012, 11.444], [2.006, 7.96, 11.502], [-5.488, 10.012, 13.057], [-5.515, 5.929, 13.037], [-2.52, 5.973, 12.984], [-2.486, 10.082, 13.002], [2.098, 5.918, 13.122], [1.976, 9.976, 13.105], [0.222, 1.967, 14.864], [-3.674, 13.296, 14.897], [-0.271, 6.051, 14.753], [-0.268, 10.6, 14.779], [-7.882, 7.628, 16.479], [-3.63, 8.023, 16.405], [-3.781, 11.144, 17.019], [-3.497, 4.877, 16.487], [-0.69, 8.345, 16.428], [1.656, 7.919, 18.126], [-0.684, 3.99, 16.649], [1.778, 4.402, 18.106], [2.2, 10.143, 20.054], [-2.035, 5.025, 20.606], [-3.37, 7.382, 19.286], [-3.793, 10.712, 20.34], [4.082, 5.72, 20.594], [-6.374, 7.538, 18.929], [1.149, 2.193, 19.925], [0.895, 6.09, 20.28], [-0.986, 9.329, 19.503], [-1.437, 12.132, 18.546]]}, "structure_relaxed_in_r2scan": {"lattice_angstrom": [[4.002, 8.004, 0.0], [-8.004, 8.004, 0.0], [-0.295, 1.036, 39.471]], "species": ["Sn", "Sn", "Sn", "Sn", "Sn", "Sn", "Sn", "Sn", "Sn", "Sn", "Sn", "Sn", "Sn", "Sn", "Sn", "Sn", "Sn", "Sn", "P", "P", "P", "P", "P", "P", "In", "In", "In", "In", "In", "In", "P", "P", "P", "P", "P", "P", "Ga", "Ga", "Ga", "Ga", "Ga", "Ga", "P", "P", "P", "P", "P", "P", "In", "In", "In", "In", "In", "In", "P", "P", "P", "P", "P", "P", "Ga", "Ga", "Ga", "Ga", "Ga", "Ga", "P", "P", "P", "P", "P", "P", "In", "In", "In", "In", "In", "In", "P", "P", "P", "P", "P", "P", "Ga", "Ga", "Ga", "Ga", "Ga", "Ga", "P", "P", "P", "P", "P", "P", "In", "In", "In", "In", "In", "In", "P", "P", "P", "P", "P", "P", "Ga", "Ga", "Ga", "Ga", "Ga", "Ga", "P", "P", "P", "P", "P", "P", "Sn", "Sn", "Sn", "Sn", "Sn", "Sn", "Sn", "Sn", "Sn", "Sn", "Sn", "Sn", "Sn", "Sn", "Sn", "Sn", "Sn", "Sn", "Sn", "Sn", "Sn", "Sn", "Sn", "Sn", "Sn", "Sn", "Sn", "Sn"], "cartesian_positions_angstrom": [[-4.745, 3.935, -17.884], [2.42, 7.872, -16.824], [-3.768, 6.838, -17.277], [-1.831, 4.94, -16.061], [-5.602, 12.914, -16.503], [-0.404, 7.238, -17.175], [-6.191, 8.557, -16.603], [-2.644, 13.578, -16.099], [-1.803, 9.68, -16.391], [-4.224, 9.97, -14.8], [-0.467, 1.811, -14.85], [0.536, 9.837, -14.623], [-3.991, 7.556, -13.052], [0.04, 4.492, -13.143], [0.031, 7.523, -12.92], [-3.999, 12.511, -13.056], [-4.065, 15.569, -12.947], [-3.954, 4.454, -13.127], [-2.019, 8.001, -11.424], [-5.996, 7.982, -11.448], [2.003, 4.066, -11.445], [-1.971, 12.074, -11.489], [-1.957, 4.098, -11.485], [1.994, 7.963, -11.311], [-5.994, 10.033, -9.937], [-2.005, 10.057, -9.934], [-1.989, 2.078, -9.931], [-1.995, 6.02, -9.844], [-5.999, 6.008, -9.855], [2.007, 5.969, -9.782], [-3.999, 10.018, -8.356], [0.01, 2.02, -8.356], [0.003, 10.032, -8.365], [-4.001, 6.01, -8.304], [-3.978, 14.006, -8.28], [-0.012, 6.007, -8.277], [-4.002, 4.002, -7.021], [-3.998, 8.021, -7.028], [-3.993, 11.998, -7.01], [0.005, 0.021, -7.025], [0.0, 3.996, -7.009], [0.004, 8.031, -7.027], [-1.994, 12.001, -5.706], [-5.998, 8.014, -5.715], [-5.999, 12.003, -5.709], [2.005, 8.014, -5.717], [-2.003, 3.997, -5.709], [-1.998, 8.014, -5.716], [-2.001, 10.005, -4.164], [-6.003, 6.003, -4.164], [-6.003, 10.005, -4.164], [2.001, 6.003, -4.164], [-2.001, 2.001, -4.164], [-2.001, 6.003, -4.164], [0.0, 10.005, -2.616], [-4.002, 6.003, -2.616], [-4.002, 10.005, -2.616], [-4.002, 14.007, -2.616], [0.0, 2.001, -2.616], [0.0, 6.003, -2.616], [-4.002, 4.002, -1.308], [-4.002, 8.004, -1.308], [-4.002, 12.006, -1.308], [0.0, 0.0, -1.308], [0.0, 4.002, -1.308], [0.0, 8.004, -1.308], [-2.001, 12.006, 0.0], [-6.003, 8.004, 0.0], [-6.003, 12.006, 0.0], [2.001, 8.004, 0.0], [-2.001, 4.002, 0.0], [-2.001, 8.004, 0.0], [-2.001, 10.005, 1.549], [-6.003, 6.003, 1.549], [-6.003, 10.005, 1.549], [2.001, 6.003, 1.549], [-2.001, 2.001, 1.549], [-2.001, 6.003, 1.549], [0.0, 10.005, 3.098], [-4.002, 6.003, 3.098], [-4.002, 10.005, 3.098], [-4.002, 14.007, 3.098], [0.0, 2.001, 3.098], [0.0, 6.003, 3.098], [-4.002, 4.002, 4.406], [-4.002, 8.004, 4.406], [-4.002, 12.006, 4.406], [0.0, 0.0, 4.406], [0.0, 4.002, 4.406], [0.0, 8.004, 4.406], [-2.0, 12.001, 5.719], [-6.003, 8.003, 5.715], [-6.007, 12.008, 5.718], [2.001, 8.001, 5.707], [-1.998, 3.991, 5.72], [-2.001, 7.994, 5.713], [-5.997, 6.002, 7.264], [-2.006, 9.992, 7.261], [-2.003, 5.994, 7.266], [-1.989, 1.982, 7.266], [-6.01, 10.004, 7.264], [1.987, 6.011, 7.262], [-4.012, 14.055, 8.806], [0.007, 9.932, 8.807], [-3.999, 5.972, 8.821], [-4.01, 10.027, 8.809], [0.001, 1.987, 8.844], [-0.004, 5.982, 8.836], [-4.009, 12.064, 10.086], [-4.012, 8.007, 10.086], [0.004, 11.925, 10.085], [-0.002, 3.986, 10.138], [0.016, 0.005, 10.178], [-0.015, 7.958, 10.165], [-2.002, 12.006, 11.367], [-5.994, 11.967, 11.437], [-5.963, 7.991, 11.481], [-2.012, 3.972, 11.438], [-2.045, 8.024, 11.443], [1.999, 7.952, 11.508], [-5.494, 9.993, 13.096], [-5.495, 5.928, 13.042], [-2.49, 6.004, 13.011], [-2.444, 10.076, 13.051], [2.047, 5.903, 13.118], [1.953, 9.989, 13.09], [0.19, 1.961, 14.84], [-3.703, 13.28, 14.846], [-0.258, 6.112, 14.812], [-0.219, 10.792, 14.779], [-8.004, 7.613, 16.435], [-3.627, 8.128, 16.33], [-3.776, 11.167, 16.952], [-3.372, 4.973, 16.688], [-0.671, 8.48, 16.368], [1.632, 8.095, 18.093], [-0.602, 3.976, 16.694], [1.826, 4.129, 18.27], [2.206, 10.22, 20.032], [-1.925, 5.1, 20.572], [-3.347, 7.37, 19.236], [-3.812, 10.781, 20.414], [4.042, 5.731, 20.558], [-6.349, 7.373, 18.744], [1.11, 1.921, 20.005], [0.922, 6.14, 20.152], [-1.153, 9.33, 19.506], [-1.501, 12.2, 18.606]]}}, {"contact_face": "(110)", "contact_strains_percent": [0.5, -3.8], "area_angstrom2": 64.1, "formula": "Ga16In17P36Sn38", "electron_barrier_eV": 0.77, "hole_barrier_eV": 0.97, "interface_energy_J_per_m2": 0.44, "k_mesh": [4, 4, 1], "largest_force_eV_per_angstrom": 0.064, "relaxation_settled": true, "thickest_mixed_layer_angstrom": 0.0, "contact_atoms": 38, "contact_atoms_over_3.6_angstrom_from_the_semiconductors": 29, "structure_from_the_learned_potential": {"lattice_angstrom": [[-8.004, 0.0, 0.0], [-4.002, -8.004, 0.0], [-4.729, -1.592, 41.447]], "species": ["Sn", "Sn", "Sn", "Sn", "Sn", "Sn", "Sn", "Sn", "Sn", "Sn", "P", "P", "P", "P", "In", "In", "In", "In", "P", "P", "P", "P", "Ga", "Ga", "Ga", "Ga", "P", "P", "P", "P", "In", "In", "In", "In", "P", "P", "P", "P", "Ga", "Ga", "Ga", "Ga", "P", "P", "P", "P", "In", "In", "In", "In", "P", "P", "P", "P", "Ga", "Ga", "Ga", "Ga", "P", "P", "P", "P", "In", "In", "In", "In", "P", "P", "P", "P", "Ga", "Ga", "Ga", "Ga", "P", "P", "P", "P", "Sn", "Sn", "In", "Sn", "Sn", "Sn", "Sn", "Sn", "Sn", "Sn", "Sn", "Sn", "Sn", "Sn", "Sn", "Sn", "Sn", "Sn", "Sn", "Sn", "Sn", "Sn", "Sn", "Sn", "Sn", "Sn", "Sn", "Sn", "Sn"], "cartesian_positions_angstrom": [[-5.98, -5.118, -15.88], [-9.985, -6.828, -15.867], [-1.951, -3.773, -15.802], [-1.945, -0.171, -15.802], [-7.49, -1.993, -14.834], [-4.406, -2.004, -14.821], [-3.98, -7.538, -13.067], [-7.974, -4.451, -13.067], [-8.023, -7.51, -13.081], [-4.021, -4.481, -13.068], [-6.006, -7.951, -11.469], [-10.002, -4.04, -11.469], [-9.996, -7.931, -11.428], [-5.996, -4.06, -11.418], [-2.002, -1.992, -9.953], [-5.998, -1.99, -9.935], [-10.002, -5.976, -9.82], [-6.002, -6.019, -9.817], [-3.996, -1.995, -8.37], [-8.007, -1.994, -8.374], [-8.003, -5.998, -8.287], [-4.0, -5.999, -8.289], [-8.0, -3.979, -7.019], [-4.0, -3.981, -7.018], [-8.002, -8.014, -7.016], [0.004, -0.01, -7.018], [-1.997, -3.994, -5.721], [-6.0, -3.993, -5.721], [-6.0, -0.009, -5.72], [-6.0, -8.012, -5.721], [-10.005, -6.003, -4.164], [-6.003, -6.003, -4.164], [-6.003, -2.001, -4.164], [-2.001, -2.001, -4.164], [-8.004, -6.003, -2.616], [-4.002, -6.003, -2.616], [-4.002, -2.001, -2.616], [-8.004, -2.001, -2.616], [-8.004, -4.002, -1.308], [-4.002, -4.002, -1.308], [-8.004, -8.004, -1.308], [0.0, 0.0, -1.308], [-2.001, -4.002, 0.0], [-6.003, -4.002, 0.0], [-6.003, 0.0, 0.0], [-6.003, -8.004, 0.0], [-10.005, -6.003, 1.549], [-6.003, -6.003, 1.549], [-6.003, -2.001, 1.549], [-2.001, -2.001, 1.549], [-8.004, -6.003, 3.098], [-4.002, -6.003, 3.098], [-4.002, -2.001, 3.098], [-8.004, -2.001, 3.098], [-8.004, -4.002, 4.406], [-4.002, -4.002, 4.406], [-8.004, -8.004, 4.406], [0.0, 0.0, 4.406], [-2.0, -4.01, 5.717], [-6.004, -4.006, 5.714], [-6.003, -0.004, 5.716], [-6.002, -8.009, 5.714], [-6.002, -2.006, 7.257], [-6.005, -6.007, 7.255], [-2.005, -2.005, 7.258], [-10.008, -6.009, 7.263], [-4.004, -2.008, 8.829], [-4.008, -5.984, 8.821], [-8.005, -2.012, 8.806], [-8.002, -6.043, 8.819], [-7.987, -4.034, 10.082], [-4.024, -7.996, 10.083], [-3.996, -0.031, 10.156], [-4.012, -3.988, 10.151], [-9.963, -4.019, 11.434], [-6.052, 0.006, 11.428], [-1.969, -0.046, 11.452], [-6.036, -4.011, 11.439], [-1.568, -2.029, 13.088], [-9.986, -6.007, 13.099], [-5.953, -6.032, 13.074], [-6.414, -2.011, 13.05], [-12.027, -5.125, 15.089], [-4.034, -1.988, 14.89], [-7.864, -3.733, 15.396], [-7.939, -6.852, 15.084], [-7.906, -0.262, 15.366], [-10.084, -6.686, 17.239], [-6.062, -5.234, 17.366], [-10.106, -3.533, 17.284], [-6.084, -1.954, 17.234], [-2.103, -0.395, 17.288], [-8.206, 1.176, 19.4], [-8.23, -5.146, 19.408], [-4.253, -3.579, 19.357], [-8.21, -1.976, 19.368], [-4.246, -0.346, 19.336], [-6.364, -0.396, 21.527], [-6.361, -6.75, 21.501], [-10.4, -5.154, 21.437], [-6.405, -3.562, 21.474], [-10.385, -1.959, 21.425], [-8.568, -0.359, 23.565], [-4.553, 1.226, 23.558], [-12.484, -5.13, 23.61], [-8.535, -3.566, 23.596], [-4.458, -2.01, 23.616]]}, "structure_relaxed_in_r2scan": {"lattice_angstrom": [[-8.004, 0.0, 0.0], [-4.002, -8.004, 0.0], [-4.861, -1.684, 41.436]], "species": ["Sn", "Sn", "Sn", "Sn", "Sn", "Sn", "Sn", "Sn", "Sn", "Sn", "P", "P", "P", "P", "In", "In", "In", "In", "P", "P", "P", "P", "Ga", "Ga", "Ga", "Ga", "P", "P", "P", "P", "In", "In", "In", "In", "P", "P", "P", "P", "Ga", "Ga", "Ga", "Ga", "P", "P", "P", "P", "In", "In", "In", "In", "P", "P", "P", "P", "Ga", "Ga", "Ga", "Ga", "P", "P", "P", "P", "In", "In", "In", "In", "P", "P", "P", "P", "Ga", "Ga", "Ga", "Ga", "P", "P", "P", "P", "Sn", "Sn", "In", "Sn", "Sn", "Sn", "Sn", "Sn", "Sn", "Sn", "Sn", "Sn", "Sn", "Sn", "Sn", "Sn", "Sn", "Sn", "Sn", "Sn", "Sn", "Sn", "Sn", "Sn", "Sn", "Sn", "Sn", "Sn", "Sn"], "cartesian_positions_angstrom": [[-5.929, -5.103, -15.873], [-9.926, -6.918, -15.849], [-1.945, -3.854, -15.732], [-1.929, -0.21, -15.845], [-7.486, -2.036, -14.914], [-4.423, -1.933, -14.828], [-3.979, -7.537, -13.106], [-7.982, -4.462, -13.064], [-8.034, -7.522, -13.044], [-4.042, -4.475, -13.085], [-5.995, -7.972, -11.472], [-10.018, -4.035, -11.476], [-10.02, -7.942, -11.428], [-6.004, -4.049, -11.42], [-2.005, -2.002, -9.951], [-6.005, -1.993, -9.934], [-10.011, -5.974, -9.844], [-6.002, -6.029, -9.847], [-4.0, -2.0, -8.37], [-8.01, -1.999, -8.372], [-8.006, -6.002, -8.307], [-4.004, -6.002, -8.301], [-8.004, -3.989, -7.03], [-4.006, -3.988, -7.027], [-8.005, -8.015, -7.029], [-0.0, -0.012, -7.028], [-2.002, -3.996, -5.719], [-6.006, -3.994, -5.716], [-6.003, -0.006, -5.717], [-6.004, -8.009, -5.717], [-10.005, -6.003, -4.164], [-6.003, -6.003, -4.164], [-6.003, -2.001, -4.164], [-2.001, -2.001, -4.164], [-8.004, -6.003, -2.616], [-4.002, -6.003, -2.616], [-4.002, -2.001, -2.616], [-8.004, -2.001, -2.616], [-8.004, -4.002, -1.308], [-4.002, -4.002, -1.308], [-8.004, -8.004, -1.308], [0.0, 0.0, -1.308], [-2.001, -4.002, 0.0], [-6.003, -4.002, 0.0], [-6.003, 0.0, 0.0], [-6.003, -8.004, 0.0], [-10.005, -6.003, 1.549], [-6.003, -6.003, 1.549], [-6.003, -2.001, 1.549], [-2.001, -2.001, 1.549], [-8.004, -6.003, 3.098], [-4.002, -6.003, 3.098], [-4.002, -2.001, 3.098], [-8.004, -2.001, 3.098], [-8.004, -4.002, 4.406], [-4.002, -4.002, 4.406], [-8.004, -8.004, 4.406], [0.0, 0.0, 4.406], [-1.999, -4.006, 5.716], [-6.001, -4.005, 5.712], [-6.001, -0.006, 5.714], [-6.001, -8.01, 5.714], [-5.993, -2.008, 7.268], [-5.994, -6.007, 7.262], [-1.997, -2.006, 7.271], [-9.995, -6.011, 7.266], [-3.995, -2.01, 8.835], [-3.993, -5.985, 8.812], [-7.994, -2.014, 8.808], [-7.99, -6.044, 8.816], [-7.972, -4.038, 10.098], [-4.01, -7.994, 10.089], [-3.987, -0.025, 10.166], [-3.996, -3.999, 10.159], [-9.947, -4.016, 11.443], [-6.041, 0.001, 11.438], [-1.956, -0.041, 11.457], [-6.01, -4.016, 11.448], [-1.565, -2.027, 13.103], [-10.022, -6.015, 13.103], [-5.934, -6.034, 13.079], [-6.414, -2.012, 13.083], [-12.032, -5.066, 15.137], [-4.004, -1.963, 14.955], [-7.781, -3.716, 15.399], [-7.921, -6.809, 15.083], [-7.881, -0.191, 15.324], [-10.106, -6.655, 17.244], [-6.019, -5.203, 17.456], [-10.065, -3.499, 17.292], [-6.101, -1.93, 17.224], [-2.082, -0.36, 17.273], [-8.197, 1.163, 19.435], [-8.265, -5.186, 19.387], [-4.255, -3.514, 19.287], [-8.197, -1.994, 19.351], [-4.237, -0.359, 19.33], [-6.365, -0.42, 21.554], [-6.397, -6.74, 21.483], [-10.491, -5.152, 21.403], [-6.429, -3.567, 21.423], [-10.359, -2.012, 21.494], [-8.629, -0.347, 23.582], [-4.607, 1.259, 23.52], [-12.557, -5.156, 23.63], [-8.55, -3.604, 23.607], [-4.501, -1.996, 23.574]]}}], "notes_on_the_results": {"notes": ["in cells 1 and 2 the two interfaces together are rich in the semiconductor's anions, as the search could choose among a face's endings and add atoms; a real contact with fewer to draw on could have another barrier", "the search could add or remove atoms at the chemical potentials given, as if from a reservoir, and the interface energy includes what that gained; had the two crystals been their only source, with pure elements left over or the alloy's proportions shifted, the same cells would give 0.54 J/m², or less if those elements reacted in turn", "in cells 1 and 2 the thin contact has sheared, changed its structure or lost its order, as most atoms in its middle have left its crystal's sites, and the interface energy includes what that gained", "along (001) this ordered alloy is a stack of pure planes, and the search tried only three of each face's four endings, so which parent compound's layer meets the contact, and a surplus of up to a plane, may come from that limit or from only a slight preference"]}, "run_times": ["structure search with the learned potential PET-MAD, 2 runs (107 to 148 atoms): 341 to 479 s each on 16 vCPUs (Intel Xeon).", "r²SCAN relaxation in our DFT code, 2 runs (107 to 148 atoms): 79 to 476 s each on 16 vCPUs (AMD EPYC).", "r²SCAN single point in our DFT code (148 atoms): 477 s on 60 vCPUs (AMD EPYC).", "r²SCAN single point in our DFT code (107 atoms): 189 s on 16 vCPUs (AMD EPYC)."]}